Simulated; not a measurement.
{"formula": "PbMgMnCl6", "space_group": "P-31c", "property": "refractive index and optical absorption", "method": {"name": "r²SCAN+U+rVV10 by independent particles, moved to HSE06's gap, without excitons, local fields, phonons or spin–orbit coupling", "program": "dft", "known_error": "We have no test on magnets, and in our tests on 54 other crystals with direct gaps over 1.2 eV, it missed the refractive index measured below the gap by 3% on average."}, "notes": ["In a magnet one shift for all transitions is crude, and those within an ion's own shell, which colour many such crystals, are missing. If p, d or f levels of Pb form a band edge, spin–orbit coupling mixes them, which can brighten a weak or forbidden transition, though not one that parity forbids, and can shrink the spread between polarisations.", "Spin–orbit coupling, which is left out, narrows the band gap by an estimated 0.94 eV, and may move the onsets by as much.", "The onsets share the error of HSE06's gap. In our tests on 44 magnetic insulators of 3d metals, HSE06 missed the measured gap, mostly an edge of absorption, by 0.7 eV on average, and was usually too wide.", "Coordinates of k are in the reciprocal axes of the conventional cell.", "The remaining notes are on the crystal's structure and ground state.", "In our tests on five chlorides and bromides, the gap in r²SCAN with a U was up to 1.5 eV too narrow.", "With spin–orbit coupling a gap in r²SCAN+U+rVV10 is usually too narrow, so it needn't be nearer the real one than the gap without.", "r²SCAN+U+rVV10 can choose the wrong magnetic order, or give one to a crystal that really has none."], "values": {"refractive_index_at_long_wavelengths": 1.89, "electronic_permittivity": 3.56, "refractive_index_at_589_nm": 1.93, "birefringence_at_long_wavelengths": 0.0, "birefringence_at_589_nm": 0.001, "abbe_number": 27, "onset_of_direct_absorption_at_1_per_μm_eV": 4.78, "onset_above_band_gap_eV": 0.07, "onset_of_direct_absorption_at_10_per_μm_eV": 4.98, "direct_absorption_at_589_nm_per_μm": 0, "efficiency_of_an_ideal_solar_cell_0.5_μm_thick_by_direct_absorption_percent": 0.0}, "structure": {"cell": {"a": 6.505, "c": 12.313}, "sites": [["Pb", "2b", 0, 0, 0], ["Mg", "2c", "1/3", "2/3", 0.25], ["Mn", "2d", "2/3", "1/3", 0.25], ["Cl", "12i", 0.0039, 0.3666, 0.1345]], "relaxed_in": "r²SCAN+U+rVV10 (U = 1.7 eV on Mn)", "starting_structure": "a calculated one from the Alexandria database"}, "ground_state": {"method": "r²SCAN+U+rVV10", "program": "dft", "energy_above_hull_meV_per_atom": 21, "magnetic_order": "antiferromagnetic"}, "notes_on_the_results": {"notes": ["Every transition is moved up by 0.66 eV, which makes the least direct gap 4.72 eV, as in HSE06. That is also its band gap, to within 0.02 eV.", "The transition across r²SCAN+U+rVV10's least direct gap, at a point near k = (0.33, 0.33, 0.42), is weak: its Kane energy 2|p|²/m is 0.30 eV, as a mean over polarisations (0.46 across c and 0.00 along c). The first transition at that point whose mean Kane energy is 1 eV or more lies 0.15 eV higher.", "Some polarisation reaches 1 per μm at 4.76 eV, and at 4.92 eV all of them do, a spread of 0.15 eV. By axis, it is first reached at 4.76 eV across c and 4.92 eV along c.", "Up to 12 eV, the mean ε₂, smoothed by 0.1 eV, has peaks of 2.2 at 5.2 eV, 3.9 at 5.9 eV and 5.3 at 6.8 eV."]}, "run_times": {"this_property": ["HSE06 single point with band energies (18 atoms, 18 k-points, bands at 4 k-points, spin-polarised): 3.4 min on 16 vCPUs (Intel Xeon).", "r²SCAN+U+rVV10 single point with independent-particle optics (18 atoms, 108 k-points, 174 bands, k·p interpolation between the k-points, spin-polarised): 2.2 min on 16 vCPUs (Intel Xeon).", "r²SCAN+U+rVV10 single point with independent-particle optics (18 atoms, 108 k-points, 1 k-point for the optics, 52 empty bands, spin-polarised): 92 s on 16 vCPUs (Intel Xeon).", "Together these used 1.9 vCPU-hours."]}}